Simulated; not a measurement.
{"formula": "NaMg2AlTe4", "space_group": "Pmn2_1", "property": "orbital make-up of the electronic states", "method": {"name": "r²SCAN+rVV10, with Löwdin's projections of the states", "program": "our DFT code", "known_error": "In our tests on 61 crystals, our DFT code and VASP agreed within 0.05 eV on a centre and 1 point on a share nine times in ten, but another choice of orbitals often changes a share by 10 to 60% of itself, and typically moves a centre by 0.1 eV, or by 0.3 for an early metal's d and 0.7 for a metal's p."}, "notes": ["Our DFT code projects the states on free atoms' orbitals, made orthogonal by Löwdin's method, and our own script averages over energy, so counts and shares are approximate.", "A shell's centre is the mean energy of the middle 80% of its filled states, over all its element's atoms, and its marks are the means around their 10% and 90% points. Its count includes its share of the bonds, so a formally empty shell has one too.", "Energies are from the valence-band top, and states are counted down to −17 eV. A shell may have gaps between its marks, so its centre is a mean and needn't be a level. Weight in a distant band can pull a mark far out, and the centre too.", "The shares of the highest filled and the lowest empty state are means over any states that are degenerate with them. Those within 0.3 eV can differ, since a flatter band nearby can outweigh that state.", "These states are calculated without spin–orbit coupling, which would split Te 5p.", "The remaining notes are on the crystal's structure and ground state.", "The gap in r²SCAN+rVV10 is typically 20 to 30% too narrow, by our tests.", "With spin–orbit coupling a gap in r²SCAN+rVV10 is usually too narrow, so it needn't be nearer the real one than the gap without."], "caution": "Some of these results are doubtful; see the notes after them.", "values": {"filled_shells": {"Al 3p": {"electrons_per_atom": 1.8, "centre_eV": null, "lower_mark_eV": null, "upper_mark_eV": -1.3}, "Te 5s": {"electrons_per_atom": 1.8, "centre_eV": -10.03, "lower_mark_eV": -10.6, "upper_mark_eV": -8.5}, "Te 5p": {"electrons_per_atom": 5.0, "centre_eV": -1.4, "lower_mark_eV": -3.3, "upper_mark_eV": -0.3}}, "shares_within_0.3_eV_of_the_valence_band_top_percent": {"Te 5p": 97, "Al 3p": 1, "the rest": 2}, "shares_within_0.3_eV_of_the_conduction_band_bottom_percent": {"Te 5p": 25, "Al 3p": 7, "Te 5s": 5, "the rest": 63}, "shares_of_the_highest_filled_state_percent": {"Te 5p": 98, "the rest": 2}, "shares_of_the_lowest_empty_state_percent": {"Te 5s": 28, "Te 5p": 3, "Al 3p": 2, "the rest": 68}}, "structure": {"cell": {"a": 9.475, "b": 7.705, "c": 7.4}, "sites": [["Na", "2a", 0, 0.1589, 0], ["Mg", "4b", 0.2459, 0.33, 0.4913], ["Al", "2a", 0, 0.8199, 0.4901], ["Te", "2a", 0, 0.1479, 0.5872], ["Te", "2a", 0, 0.7891, 0.1376], ["Te", "4b", 0.2268, 0.6709, 0.6151]], "relaxed_in": "r²SCAN+rVV10", "starting_structure": "a calculated one from the Alexandria database"}, "ground_state": {"method": "r²SCAN+rVV10", "program": "our DFT code", "energy_above_hull_meV_per_atom": 18, "magnetic_order": "none"}, "notes_on_the_results": {"notes": ["Part of Al 3p lies far down, among the s bands, which pull its lower mark down to −10.0 eV, and can pull its centre too, which comes out at −4.41 eV, so neither is given as a value.", "The rest of the states lies in shells that aren't named, such as most elements' outer s, or in no orbital, as between the atoms. At the conduction-band bottom it is so large that the named shells are a poor description. Most metals' empty p shells aren't projected on, so their neighbours' counts and shares take in part of that weight."]}, "run_times": {"this_property": ["Our DFT code, r²SCAN+rVV10 single point with density of states (16 atoms, 48 k-points, 384-point k-mesh for the density of states): 2.1 min on 16 vCPUs (Intel Xeon)."]}}